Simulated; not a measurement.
{"formula": "Ag6Zn3F14", "space_group": "P3", "property": "band gap and magnetic moments under pressure", "method": {"name": "r²SCAN, from cells of slightly less and more volume with the shape and atoms relaxed, at 0 K", "program": "dft", "known_error": "In our tests of r²SCAN on nine mostly stiff crystals without moments, the gap's dE/d ln V was on average 1.0 eV from the measured one and its dE/dP 7 meV per GPa, though a soft crystal's error per GPa can be many times that, and those tests say nothing of a magnet's slopes."}, "notes": ["The remaining notes are on the crystal's structure and ground state.", "r²SCAN can choose the wrong magnetic order, or give one to a crystal that really has none."], "caution": "Some of these results are doubtful; see the notes after them.", "structure": {"cell": {"a": 8.191, "c": 5.276}, "sites": [["Ag", "3d", 0.028, 0.4634, 0], ["Ag", "3d", 0.3033, 0.2124, 0.4472], ["Zn", "1a", 0, 0, 0.9923], ["Zn", "1b", "1/3", "2/3", 0.543], ["Zn", "1c", "2/3", "1/3", 0.7037], ["F", "1a", 0, 0, 0.6382], ["F", "1b", "1/3", "2/3", 0.1806], ["F", "3d", 0.0836, 0.2327, 0.1765], ["F", "3d", 0.1838, 0.7577, 0.6972], ["F", "3d", 0.4378, 0.2513, 0.9289], ["F", "3d", 0.5152, 0.1071, 0.4732]], "relaxed_in": "r²SCAN", "starting_structure": "a calculated one from the Alexandria database"}, "values": {"gap_slope_with_pressure_meV_per_GPa": -1.9, "gap_slope_with_log_volume_eV": 0.12, "least_direct_gap_slope_with_log_volume_eV": -0.21, "log_moment_slope_with_log_volume": 0.28, "hydrostatic_bulk_modulus_GPa": 63.5}, "ground_state": {"method": "r²SCAN", "program": "dft", "energy_above_hull_meV_per_atom": 74, "band_gap_eV": 0.36, "magnetic_order": "ferrimagnetic", "kind_of_order_is_decided_in_this_method": false}, "notes_on_the_results": {"notes": ["With 1% less and more volume (steps of 0.01 in ln V), and the shape and atoms relaxed, in the same magnetic order, the pressure changes by +0.65 and −0.62 GPa, which is a bulk modulus of 63.5 GPa. Each 1% of volume changes a by 0.26% and c by 0.49%.", "The r²SCAN gap changes by −1 meV when squeezed and by +1 meV when stretched, so dE/d ln V is 0.12 eV and dE/dP is −1.9 meV per GPa.", "The least direct gap changes by +2 meV when squeezed and by −2 meV when stretched, so its dE/d ln V is −0.21 eV and its dE/dP is 3.3 meV per GPa.", "The integral of the spin density's size, which is 0.09 μB per atom, changes by −0.29% when squeezed and by +0.28% when stretched, so d ln m/d ln V is 0.28.", "A slope of under 1 eV in the volume is within the method's error, so even its sign is unsure.", "The remaining notes are on the crystal's structure and ground state.", "The magnetic order is undecided, since the lowest states are too close to rank with confidence.", "In r²SCAN, a gap as narrow as this crystal's is often half the real one, or less."]}, "run_times": {"this_property": ["r²SCAN relaxation in a fixed cell, 5 runs (23 atoms, 175 k-points, spin-polarised): from 27 s (2 steps) to 77 s (5 steps) on 16 vCPUs (AMD EPYC), summing to 4.1 min.", "r²SCAN single point with band energies, 3 runs (23 atoms, 175 k-points, bands at 20 k-points, spin-polarised): 26 to 36 s each on 16 vCPUs, summing to 89 s.", "Together these used 89 vCPU-minutes."]}}